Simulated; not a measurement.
{"formula": "Y2Ni3CuP4", "space_group": "P-4m2", "property": "optical response and colour of a metal", "method": {"name": "r²SCAN", "program": "dft", "known_error": "In our tests on 21 metals, its reflectance near 633 nm missed the measured one by 4 percentage points in the median, but by 19 to 28 in copper, TiN and AuAl₂, and in an earlier test by 38 in VN."}, "notes": ["The spectrum is that of independent particles, without local fields or spin–orbit coupling. The free electrons' damping isn't calculated, but taken as 0.1 eV. The transitions between bands are smeared by 0.1 eV, and their lifetimes, which would smooth peaks and dips, are left out.", "A reflectance is a flat surface's at normal incidence, and the colour is that of its mirror reflection in daylight. They and ε are means over polarisations. The film is free-standing and has that mean ε, and the sunlight is AM1.5G. The sphere is far smaller than the wavelength, and a value for a range is a mean over photon energy.", "The lowest plasmon is taken as the first energy at which ε₁ rises through zero with an ε₂ under 2, or under 5 if that zero is sharp. The strongest peak of energy loss can lie far higher. Over 8 eV ε₁ often grazes zero, so the plasmon can be many eV wide, and another zero could have counted. Its energy hasn't been tested against measurement."], "values": {"unscreened_plasma_energy_of_free_electrons_eV": 3.6, "least_unscreened_plasma_energy_over_polarisations_eV": 2.98, "polarisation_of_plasmon_and_onset": "across c", "lowest_plasmon_eV": 18.47, "interband_onset_eV": null, "reflectance_percent": {"450 nm": 50, "550 nm": 49, "633 nm": 47, "650 nm": 46}, "permittivity_at_633_nm": {"ε1": 5.8, "ε2": 17}, "interband_ε2": {"0.5 eV": 46, "0.75 eV": 44, "1 eV": 32, "1.25 eV": 20, "1.5 eV": 17, "2 eV": 18, "3 eV": 13, "5 eV": 8.9}, "colour_CIELAB": {"L*": 75, "a*": -1, "b*": -1, "C*": 1}, "sunlight_absorbed_by_an_opaque_piece_percent": 46, "daylight_through_a_10_nm_film_percent": 25, "width_of_hyperbolic_range_eV": 0.0, "absorption_of_a_small_sphere_in_water_um2_per_um3": {"400 to 700 nm": 15, "700 to 1350 nm": 6.8}, "mean_interband_ε2_from_800_to_2500_nm": 31}, "structure": {"cell": {"a": 3.985, "c": 9.099}, "sites": [["Y", "2g", 0, 0.5, 0.2544], ["Ni", "1a", 0, 0, 0], ["Ni", "2g", 0, 0.5, 0.6141], ["Cu", "1b", 0.5, 0.5, 0], ["P", "1c", 0.5, 0.5, 0.5], ["P", "1d", 0, 0, 0.5], ["P", "2g", 0, 0.5, 0.8638]], "relaxed_in": "r²SCAN", "starting_structure": "a calculated one from the Alexandria database"}, "ground_state": {"method": "r²SCAN", "program": "dft", "energy_above_hull_meV_per_atom": 36, "magnetic_order": "none"}, "notes_on_the_results": {"notes": ["The free electrons' plasma energy is 3.60 eV (3.9 across c and 3.0 along c). The plasmon is given for light polarised across c, where the crystal conducts best. That polarisation's ε₁ first rises through zero at 1.58 eV, but with an ε₂ of 17 that is too damped to count as a plasmon. The lowest zero that is sharp, or has little loss, is the plasmon at 18.47 eV.", "Up to 8 eV, the mean ε₂ of the transitions between bands has a local peak of 8.7 at 7.1 eV. For light polarised across c, the ε₂ of the transitions between bands is already over 1 at 0.3 eV, the lowest energy that is looked at, so no onset is given. A clear window, in which it stays under 1 just above the plasmon, is looked for only where the plasmon lies under 5 eV.", "The absorption of a small sphere of it in water has no strong, clear peak between 0.5 and 5 eV, but rises to 47 μm² per μm³ by 5 eV. The sphere's plasmon needs ε₁ near −3.5 and a small ε₂.", "From 2.64 eV to 3.41 eV, ε₁ is negative for one polarisation and positive for another, and that is the widest of several such stretches. But to count as hyperbolic it has to be larger in size than ε₂ in both, and no such range is 0.05 eV wide. Within that stretch it comes nearest at 2.92 eV, where ε is −1.7 + 14i across c and 2.0 + 14i along c."]}, "run_times": {"this_property": ["r²SCAN single point with independent-particle optics (10 atoms, 432 k-points, 128 bands, k·p interpolation between the k-points): 1.9 min on 4 vCPUs (AMD EPYC)."]}}